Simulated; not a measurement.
{"formula": "Li3GaN2", "space_group": "Ia-3", "property": "lattice thermal conductivity", "of": {"temperature_K": 600}, "method": {"name": "the phonons' Boltzmann equation with three-phonon, four-phonon and isotope scattering, and wave-like tunnelling between branches, on forces from r²SCAN", "program": "The DFT code, phono3py 4.13 and FourPhonon 1.3, with our own scripts for the force constants", "known_error": "Our test against measurement left out runs that failed such a check."}, "notes": ["An element's sites are numbered in the order in which the structure lists them.", "Wavevectors q are in the reciprocal axes of the conventional cell.", "The remaining notes are on the crystal's structure and ground state.", "The gap in r²SCAN is typically 20 to 30% too narrow, by our tests."], "caution": "Some of these results are doubtful; see the notes after them.", "values": {"conductivity_W_per_m_K": null}, "structure": {"cell": {"a": 9.559}, "sites": [["Li", "48e", 0.1147, 0.1464, 0.3776], ["Ga", "16c", 0.118, 0.118, 0.118], ["N", "8a", 0, 0, 0], ["N", "24d", 0.2274, 0, 0.25]], "relaxed_in": "r²SCAN", "starting_structure": "a measured one from the Crystallography Open Database"}, "ground_state": {"method": "r²SCAN", "program": "dft", "energy_above_hull_meV_per_atom": 0, "magnetic_order": "none"}, "notes_on_the_results": {"notes": ["The conductivity isn't settled, since the mesh of phonons is too coarse for it.", "The solution itself came to 3.60 W/(m K), as a mean over directions. That and the figures below may be far off, and count as no values. The force constants were fitted to the forces in 30 randomly displaced supercells, with Born charges found by perturbation theory with r²SCAN.", "The heat capacity is 4.14 MJ/(m³ K). In displacements as large as classical thermal motion's, the cubic forces are 25% of the harmonic ones. The strongest bonds set that figure, which says little of a loosely held atom. Over all the modes, most of which carry little heat, the phonons' widths are on average 4.8% of their frequencies. Four-phonon collisions make 5% of the scattering of those that carry the heat.", "Half of the heat is carried by phonons below 78 cm⁻¹, and nine tenths below 142, in a spectrum that reaches 763 and whose widest gap runs from 216 to 264. Half is carried by free paths of over 19 nm, in modes that hold 0.33% of the heat capacity. Half is carried by phonons that are faster than 4.6 km/s, and half by those that live longer than 4.1 ps. These medians follow whichever modes still carry the heat, so more scattering can raise them.", "By frequency, 11% of the heat is carried below 50 cm⁻¹, and from there, in steps of 25 cm⁻¹, the shares are 23, 33, 13, 12, 2, 1 and 1%, with 5% above 225. By branch, counted from the lowest at each wavevector, the first 6 carry 24, 37, 25, 3, 1 and 1%, and the other 138 together 8%.", "These are the 8 modes with the largest shares of the heat on this mesh of 125 wavevectors, each with its number of equivalent wavevectors, its frequency, speed and lifetime, and their joint share: branch 2 at q = (1/5, 1/5, 0), ×12, 56 cm⁻¹, 5.5 km/s, 10 ps, 19.2%; branch 3 at q = (1/5, 1/5, 0), ×12, 77 cm⁻¹, 7.4 km/s, 4.6 ps, 15.2%; branch 1 at q = (1/5, 1/5, 0), ×12, 47 cm⁻¹, 4.6 km/s, 8.1 ps, 10.8%; branch 2 at q = (2/5, 1/5, 1/5), ×24, 89 cm⁻¹, 4.8 km/s, 3.9 ps, 8.2%; branch 1 at q = (2/5, 1/5, 1/5), ×24, 83 cm⁻¹, 4.4 km/s, 3.6 ps, 6.4%; branch 3 at q = (2/5, 1/5, 1/5), ×24, 125 cm⁻¹, 5.2 km/s, 1.8 ps, 4.5%; branch 2 at q = (2/5, 2/5, 0), ×12, 106 cm⁻¹, 4.5 km/s, 4.2 ps, 3.6%; branch 3 at q = (2/5, 0, 0), ×6, 112 cm⁻¹, 6.6 km/s, 3.1 ps, 3.4%. The modes nearest Γ also stand for the longer waves that the mesh misses, so their shares, and those of the lowest frequencies, depend on the mesh.", "It would be 4% higher without four-phonon scattering, 1% higher with one isotope of each element, and 1% higher by relaxation times. Tunnelling between modes gives 26% of it, or 0.95 W/(m K), which is left out of the shares of the heat above. Our own correction for the longest sound waves, which phono3py's mesh samples poorly, gives 17% of the conductivity. In grains of 100 nm, whose walls scatter every phonon, it is 2.98 W/(m K), or 83% as much. That includes 0.95 W/(m K) of tunnelling, which was calculated again with the walls' scattering added to the modes' widths. Of the heat in those grains, tunnelling aside, half is carried below 85 cm⁻¹ and nine tenths below 154, and the lowest three branches carry 83%. Tunnelling isn't calculated again for the mean values without four-phonon scattering and with one isotope of each element, but is held at 0.95 W/(m K).", "By the fitted force constants, the lowest optical mode at Γ is 149 cm⁻¹, with 74% of its kinetic energy on Ga and 19% on Li; and the lowest mode of the waves that double the cell, at N, is 109 cm⁻¹, moving the atoms mostly across the wavevector, with 68% of its kinetic energy on Ga, 16% on N (12% on N2) and 16% on Li. A mode can be low because its atoms are heavy, so these shares needn't show which atom is held most loosely.", "At 600 K its phonons are strongly damped. Heat then also shifts their frequencies, which is left out, and can change the value by a third or more.", "A separate calculation of its harmonic spectrum, by frozen waves, found no imaginary mode at its own wavevectors."]}, "run_times": {"this_property": ["Drawing of randomly displaced supercells: 5 s on 4 vCPUs (AMD EPYC).", "r²SCAN single point, 34 runs: from 8 s (144 atoms, 4 k-points) to 53 s (240 atoms, 2×2×2 k-mesh) on 16 vCPUs, summing to 9.9 min.", "r²SCAN DFPT permittivity and Born charges with their ground state (48 atoms, 3×3×3 k-mesh, further k-points of its own for the field's response): 24 s on 16 vCPUs (AMD EPYC).", "phono3py and FourPhonon, phonon Boltzmann transport with three-phonon scattering and randomly sampled four-phonon processes, after a fit of force constants to given forces (48 atoms, 125 three-phonon q-points): 7.1 min on 16 vCPUs (AMD EPYC).", "Together these used 4.7 vCPU-hours."]}}